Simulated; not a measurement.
{"formula": "ScNiRhSn", "space_group": "F-43m", "property": "Mössbauer parameters", "of": {"nucleus": "119Sn"}, "method": {"name": "r²SCAN", "program": "dft", "known_error": "In our tests its isomer shifts missed 27 measured ones by 0.12 mm/s on average, and its splittings were typically a quarter off, and too large for tin(II)."}, "notes": ["The parameters are for atoms at rest. Velocities are for the γ ray of 23.87 keV. The splitting has the sign of eQVzz, for the excited level's tabulated quadrupole moment Q of −132 mb (Stone, IAEA, INDC(NDS)-0833, 2021).", "The hyperfine field rests on the calculated magnetic order, leaves out its orbital and dipolar parts, and isn't given as a value. At Sb in Pd₂MnSb it was 15% too large (Phys. Rev. C 13, OSTI 7362589).", "The isomer shift is against CaSnO₃ or SnO₂, from the density at the nucleus by a straight line that is fitted to the measured shifts of 27 sites. How well it ranks similar crystals hasn't been tested.", "Spin–orbit coupling is left out, which can move the gradients at and beside Sn. In our tests it moved some heavy elements' by next to nothing, and Bi's in Bi₂Se₃ by over half.", "The gradients are those of the magnetic state, whose order, uneven filling of the orbitals or slight distortion can give a site a gradient or an asymmetry that the structure's symmetry forbids."], "caution": "The crystal's structure or ground state is in some doubt; see the notes after the results.", "structure": {"cell": {"a": 6.326}, "sites": [["Sc", "4a", 0, 0, 0], ["Ni", "4c", 0.25, 0.25, 0.25], ["Rh", "4d", 0.75, 0.75, 0.75], ["Sn", "4b", 0.5, 0.5, 0.5]], "relaxed_in": "r²SCAN", "starting_structure": "a calculated one from the Open Quantum Materials Database"}, "values": {"sites": {"Sn": {"isomer_shift_mm_per_s": 1.29, "quadrupole_splitting_mm_per_s": 0.0, "Vzz_1e21_V_per_m2": -0.017, "asymmetry": 0, "Vzz_axis": "along ⟨111⟩ (along its bonds to Ni and Rh)", "contact_hyperfine_field_T": null}}}, "ground_state": {"method": "r²SCAN", "program": "dft", "energy_above_hull_meV_per_atom": 52, "magnetic_order": "antiferromagnetic"}, "notes_on_the_results": {"notes": ["At Sn the calculation gives a contact hyperfine field of size 3.6 T.", "By Löwdin's projections, Sn's valence shell holds 1.34 s and 3.17 p electrons, of which the p orbital along the axis of Vzz holds 1.06 electrons, and the two across it 1.06 each on average. These counts move charge from anions to cations, so they compare only between sites with like neighbours, and to about 0.03 electron. In our tests an imbalance of under 0.2 electron followed the gradient poorly. In a few test crystals an s electron was worth about +3.6 mm/s of shift, and a p electron −0.4.", "The structure's symmetry would allow no gradient at Sn, but the magnetic order, or a distortion too slight to be shown, breaks that symmetry.", "The remaining notes are on the crystal's structure and ground state.", "Only some starts reach its moments, and DFT often gives such a metal moments that the real one lacks, so this one's may not be real."]}, "run_times": {"this_property": ["r²SCAN single point with electric field gradients, 2 runs (8 atoms, spin-polarised): 28 s (1,372 k-points) and 62 s (2,916 k-points) on 16 vCPUs (AMD EPYC).", "r²SCAN single point (8 atoms, 1,728 k-points, spin-polarised): 49 s on 16 vCPUs (AMD EPYC).", "Together these used 37 vCPU-minutes."]}}